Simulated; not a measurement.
{"formula": "Zn2GaPN4", "space_group": "I-4", "property": "point defect", "of": {"defect": "Mg on Ga's site"}, "method": {"name": "HSE06 supercell at one k-point, with the atoms held where r²SCAN left them after a search in PBEsol, and corrected for its size", "program": "VASP 6.6.1, with our DFT code for the band gap and the permittivities, and pydefect 0.10.1 for the correction", "known_error": "Only two deep acceptors' levels were checked, which were 0.06 and 0.13 eV deeper than measured; it binds localised holes less deeply than our study in r²SCAN, by up to 2 eV in the widest gaps."}, "notes": ["Charges from +1 to −1 were calculated, in a supercell of 80 atoms whose images lie 9.6 Å apart. There, at one mean-value k-point, away from Γ, VASP relaxed six defect structures with PBEsol, and then, with r²SCAN, the best at each charge that the defect held. A relaxation stops, often at its first step in the second functional, once it is predicted to gain under 4 meV more in the first or 8 meV in the second, and that gain is counted. One that runs out of steps may have up to 50 meV left. The size correction (after Kumagai and Oba) uses a static permittivity of 9.9 to 10.0 by axis.", "Only the nearest neighbours are listed, so longer bonds may be left out.", "The remaining notes are on the crystal's structure and ground state.", "The gap in r²SCAN is typically 20 to 30% too narrow, by our tests."], "caution": "Some of these results are doubtful; see the notes after them.", "values": {"host_band_gap_eV": 3.88, "stable_charges": [0, -1], "further_charges_may_be_stable": true, "transition_levels": [{"charges": "0/-1", "above_valence_band_eV": null, "below_conduction_band_eV": null}]}, "structure": {"cell": {"a": 4.471, "c": 8.479}, "sites": [["Zn", "2a", 0, 0, 0], ["Zn", "2c", 0, 0.5, 0.25], ["Ga", "2b", 0, 0, 0.5], ["P", "2d", 0, 0.5, 0.75], ["N", "8g", 0.2047, 0.7216, 0.6363]], "relaxed_in": "r²SCAN", "starting_structure": "a calculated one from the Alexandria database"}, "ground_state": {"method": "r²SCAN", "program": "our DFT code", "energy_above_hull_meV_per_atom": 12, "magnetic_order": "none"}, "notes_on_the_results": {"notes": ["VASP then ran HSE06 on two of the defect's structures and on the perfect cell, with the atoms held. Those are the states that were stable in r²SCAN or might become so, and the hybrid hasn't tested any other charge. The valence-band top is the perfect cell's highest level, moved by r²SCAN's step from its k-point to the true top, and the gap of 3.9 eV is HSE06's by our DFT code.", "As the Fermi level rises through the gap, the defect's charge goes from 0 to −1. (0/−1) isn't settled: at a charge of 0, the study in r²SCAN, with self-interaction taken out, traps its hole, and the hybrid binds it less than that study does, and by under 0.6 eV if at all, on a structure from that study. It isn't known whether the defect can turn positive.", "Counting from the valence-band top, the study from r²SCAN's energies, in the same gap, has (0/−1) at 0.44 eV. That study's energy at a charge of 0 isn't plain r²SCAN's, whose self-interaction tends to spread a carrier. The trapped hole's energy is taken from its orbital, as calculated in the same structure without that carrier.", "At a charge of −1, it has 4 N at 2.01 Å, where Ga had 4 N at 1.93 Å.", "With self-interaction taken out, the study in r²SCAN traps a hole 0.44 eV from the valence-band top, at a charge of 0. Methods can differ by half an eV or more on such a carrier, even on one structure.", "These further numbers aren't settled. A state at a charge of 0 isn't counted, since a carrier is bound less than in r²SCAN with its self-interaction taken out. If it is counted, then by HSE06's own states, at 0 and −1, (0/−1) lies 0.26 eV above the valence-band top. The energy of so spread a hole depends on the cell. At its one k-point, the perfect crystal's highest filled level lies 0.25 eV below the valence-band top, and the hole gains up to 0.15 eV by exchange with itself.", "No starting structure put a second hole into the first one's distortion, so a state with two may lie lower than any here, which would deepen its level or add one.", "HSE06 often makes so wide a gap too narrow, by a few tenths of an eV or, in the widest, by over 2 eV, so levels may lie further from one edge or both than is given, and one just inside the true gap may be missed.", "The remaining notes are on the crystal's structure and ground state.", "The crystal lies 12 meV per atom above another structure of this formula, one from our own calculations in space group Pc."]}, "run_times": {"this_property": ["Our DFT code, r²SCAN single point (8 atoms, 5×5×5 k-mesh): 6 s on 4 vCPUs (AMD EPYC).", "Our DFT code, HSE06 single point with band energies (8 atoms, 5×5×5 k-mesh, bands at 3 k-points): 32 s on 16 vCPUs (AMD EPYC).", "Our DFT code, r²SCAN single point with band energies (8 atoms, 245 k-points, bands at 4 k-points): 9 s on 4 vCPUs (AMD EPYC).", "Our DFT code, r²SCAN DFPT Γ-point phonons, permittivity and Born charges with their ground state (8 atoms, 5×5×5 k-mesh, further k-points of its own for the field's response): 9 s on 16 vCPUs (AMD EPYC).", "pydefect, finite-size charge corrections, 9 runs: 2 to 4 s each on 4 vCPUs (AMD EPYC), summing to 21 s.", "Its runs, timed or not, include those on the perfect crystal, and the semilocal search for the defect's structures."]}}